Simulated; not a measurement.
{"formula": "Zn2NiV3O8", "space_group": "C2", "property": "magnetic ground state among collinear orders", "method": {"name": "r²SCAN+U (U = 2.4 eV on Ni and 1 eV on V)", "program": "dft", "known_error": "On oxides and halides with a U in our tests, it told rightly whether a magnet has a net moment or is an antiferromagnet in 158 of 184, missed measured ordered moments by 0.3 μB on average, and gave an order to 10 of 11 that really have none. Its competing phases and elements may have used any of our builds. Put on one zero, their energies agreed within 0.13 meV per atom in nine of ten, but about one magnetic run in fifty ended in another state."}, "notes": ["The moments are spins alone, and a site's is that within a sphere whose radius is about 0.4 of its atom's shortest bond.", "A label such as V2 counts that element's sites, in the structure's order.", "The crystal's structure is within 0.1 Å of space group C2/m.", "In our tests on oxides, the gap in r²SCAN with a U missed measured ones by 0.5 eV on average, and was about as often too wide as too narrow.", "With a U, an order of the d orbitals can distort a crystal far more than it really does."], "caution": "Some of these results are doubtful; see the notes after them.", "values": {"magnetic_order": "antiferromagnetic", "kind_of_order_is_decided_in_this_method": true, "net_moment_μB_per_formula_unit": 0.0, "site_moments_μB": {"Ni": [1.67, -1.67], "V2": [1.43, -1.43], "V1": [0.94, -0.94], "O4": [0.04, -0.04], "O2": [0.04, -0.04], "O1": [0.05, -0.05]}, "list_of_orders": [{"order": "the ground state's order (spins opposed in half of the V–V pairs at 2.94 Å, half of the Ni–V pairs at 2.96 Å, all at 2.98 Å and none of the V–V pairs at 5.07 Å)", "energy_meV_per_magnetic_atom": -4.1}, {"order": "spins opposed in half of the V–V pairs at 2.94 Å, half of the Ni–V pairs at 2.96 Å, none at 2.98 Å and none of the V–V pairs at 5.07 Å", "energy_meV_per_magnetic_atom": -3.1}, {"order": "spins opposed in none of the V–V pairs at 2.94 Å, half of the Ni–V pairs at 2.96 Å, half at 2.98 Å and none of the V–V pairs at 5.07 Å", "energy_meV_per_magnetic_atom": -2.6}, {"order": "Ni opposed to V (spins opposed in none of the V–V pairs at 2.94 Å, all of the Ni–V pairs at 2.96 Å, all at 2.98 Å and none of the V–V pairs at 5.07 Å)", "energy_meV_per_magnetic_atom": -1.8}, {"order": "parallel spins", "energy_meV_per_magnetic_atom": 0}, {"order": "spins opposed in all of the V–V pairs at 2.94 Å, half of the Ni–V pairs at 2.96 Å, half at 2.98 Å and none of the V–V pairs at 5.07 Å", "energy_meV_per_magnetic_atom": 18.9}]}, "structure": {"cell": {"a": 10.137, "b": 5.954, "c": 5.983, "beta": 125.74}, "sites": [["Zn", "4c", 0.1253, 0, 0.8684], ["Ni", "2a", 0, 0.504, 0], ["V", "2b", 0, 0.4984, 0.5], ["V", "4c", 0.2485, 0.2563, 0.5005], ["O", "4c", 0.0071, 0.2751, 0.2668], ["O", "4c", 0.0109, 0.7312, 0.2722], ["O", "4c", 0.2349, 0.5071, 0.7251], ["O", "4c", 0.2482, 0.5055, 0.2801]], "relaxed_in": "r²SCAN+U (U = 2.4 eV on Ni and 1 eV on V)", "starting_structure": "a guess, made by putting other elements into another crystal's structure, and relaxing or resizing it with learned potentials"}, "ground_state": {"method": "r²SCAN+U", "program": "dft", "energy_above_hull_meV_per_atom": 0}, "notes_on_the_results": {"notes": ["By their coarse meshes of k-points, the list's energies can be several meV off.", "The crystal's relaxation began in space group R-3m with 14 atoms in the primitive cell, and didn't keep that symmetry.", "Spins are parallel out to 2.90 Å, and opposed in all of the Ni–V2 pairs at 2.95 Å and in none at 2.96 Å. The spins form (011) layers 1.0 Å apart, two up and two down.", "This is the lowest state found from 15 collinear starts. The list's distances and energies, per Ni or V atom, are from rougher runs with fewer k-points, on the structure relaxed from parallel spins. With the two compared states relaxed and with the full k-points, this state lies 9.1 meV per Ni or V atom below parallel spins. The list leaves out further states, from +0.4 up.", "The electrons with a U may settle in several states, and this is the lowest that a search found in this cell. The orbitals with a U have less symmetry than the starting structure, and the atoms were free to follow."]}}